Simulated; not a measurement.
{"formula": "Y10Ge3Bi3", "space_group": "P-62m", "property": "optical response and colour of a metal", "method": {"name": "r²SCAN", "program": "dft", "known_error": "In our tests on 21 metals, its reflectance near 633 nm missed the measured one by 4 percentage points in the median, but by 19 to 28 in copper, TiN and AuAl₂, and in an earlier test by 38 in VN."}, "notes": ["The spectrum is that of independent particles, without local fields or spin–orbit coupling. The free electrons' damping isn't calculated, but taken as 0.1 eV. The transitions between bands are smeared by 0.1 eV, and their lifetimes, which would smooth peaks and dips, are left out.", "A reflectance is a flat surface's at normal incidence, and the colour is that of its mirror reflection in daylight. They and ε are means over polarisations. The film is free-standing and has that mean ε, and the sunlight is AM1.5G. The sphere is far smaller than the wavelength, and a value for a range is a mean over photon energy. The dip is the lowest clear local minimum from 390 to 750 nm, and its place is only rough.", "The lowest plasmon is taken as the first energy at which ε₁ rises through zero with an ε₂ under 2, or under 5 if that zero is sharp. The strongest peak of energy loss can lie far higher. Over 8 eV ε₁ often grazes zero, so the plasmon can be many eV wide, and another zero could have counted. Its energy hasn't been tested against measurement."], "caution": "The crystal's structure or ground state is in some doubt; see the notes after the results.", "structure": {"cell": {"a": 8.823, "c": 6.444}, "sites": [["Y", "3f", 0.2442, 0, 0], ["Y", "3g", 0.7581, 0, 0.5], ["Y", "4h", "1/3", "2/3", 0.2383], ["Ge", "3f", 0.6135, 0, 0], ["Bi", "3g", 0.3947, 0, 0.5]], "relaxed_in": "r²SCAN", "starting_structure": "a calculated one, made by putting other elements into a structure from the Materials Project or the Crystallography Open Database and relaxing it with the learned potential PET-OMat"}, "values": {"unscreened_plasma_energy_of_free_electrons_eV": 2.27, "least_unscreened_plasma_energy_over_polarisations_eV": 2.09, "polarisation_of_plasmon_and_onset": "along c", "lowest_plasmon_eV": 14.1, "interband_onset_eV": null, "reflectance_percent": {"450 nm": 44, "550 nm": 40, "633 nm": 46, "650 nm": 46}, "permittivity_at_633_nm": {"ε1": 6.0, "ε2": 17}, "dip_in_reflectance": {"wavelength_nm": 540, "reflectance_percent": 40}, "interband_ε2": {"0.5 eV": 33, "0.75 eV": 22, "1 eV": 14, "1.25 eV": 10, "1.5 eV": 15, "2 eV": 17, "3 eV": 14, "5 eV": 10}, "colour_CIELAB": {"L*": 71, "a*": 5, "b*": -2, "C*": 5}, "sunlight_absorbed_by_an_opaque_piece_percent": 55, "daylight_through_a_10_nm_film_percent": 32, "width_of_hyperbolic_range_eV": 0.0, "absorption_of_a_small_sphere_in_water_um2_per_um3": {"400 to 700 nm": 14, "700 to 1350 nm": 5.7}, "mean_interband_ε2_from_800_to_2500_nm": 17}, "ground_state": {"method": "r²SCAN", "program": "dft", "energy_above_hull_meV_per_atom": 51, "magnetic_order": "none", "kind_of_order_is_decided_in_this_method": false}, "notes_on_the_results": {"notes": ["The free electrons' plasma energy is 2.27 eV (2.1 across c and 2.6 along c). The plasmon is given for light polarised along c, where the crystal conducts best. That polarisation's ε₁ first rises through zero at 0.62 eV, but with an ε₂ of 12 that is too damped to count as a plasmon. The lowest zero that is sharp, or has little loss, is the plasmon at 14.10 eV.", "Up to 8 eV, the mean ε₂ of the transitions between bands has local peaks of 18 at 1.7 eV, 15 at 2.6 eV and 11 at 4.8 eV. For light polarised along c, the ε₂ of the transitions between bands is already over 1 at 0.3 eV, the lowest energy that is looked at, so no onset is given. A clear window, in which it stays under 1 just above the plasmon, is looked for only where the plasmon lies under 5 eV.", "At 633 nm, depending on the polarisation, it reflects 45% across c and 49% along c, a contrast of 4 points.", "The absorption of a small sphere of it in water has no strong, clear peak between 0.5 and 5 eV, but rises to 50 μm² per μm³ by 5 eV. The sphere's plasmon needs ε₁ near −3.5 and a small ε₂.", "From 2.98 eV to 3.89 eV, ε₁ is negative for one polarisation and positive for another, and that is the widest of several such stretches. But to count as hyperbolic it has to be larger in size than ε₂ in both, and no such range is 0.05 eV wide. Within that stretch it comes nearest at 3.74 eV, where ε is 2.6 + 9.3i across c and −2.2 + 7.0i along c.", "The remaining notes are on the crystal's structure and ground state.", "The magnetic order is undecided, since the lowest states are too close to rank with confidence."]}, "run_times": {"this_property": ["r²SCAN single point with independent-particle optics (16 atoms, 175 k-points, 269 bands, k·p interpolation between the k-points): 3.7 min on 4 vCPUs (AMD EPYC)."]}}